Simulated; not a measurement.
{"property": "the formation energy and dipole of a step, from a vicinal face", "crystal": "WSi₂, in the C11b structure", "terrace": "(110)", "step": "the step along [3-31]", "vicinal_face": "(5 4 -3)", "PBEsol_sizes_ang": {"terraces' width": 10.17, "step's period": 7.84, "step's height": 2.27}, "series": ["The step along [3-31] on WSi₂(110), by the terraces' width", "The step along [3-31] between (110) terraces, on the (5 4 -3) faces of C11b crystals, by the crystal"], "method": "Plane-wave PAW DFT in VASP 6.6.1, in r²SCAN+rVV10, PBEsol, RPBE and LDA, with the datasets Si and W_sv (made for PBE), a cutoff of 400 eV and 0.3 eV of first-order Methfessel–Paxton smearing, from which the energies are extrapolated to none. In rVV10, b is 11.95. PBEsol relaxed the atoms, keeping their symmetry, until no force passed 0.009 eV/Å, with rough real-space projectors and 10 k-points in the whole zone. Each method's energy is a single point on that structure, stretched to the method's own bulk lattice, on 47 k-points in PBEsol and as dense a mesh in the others. Each slab's energy includes a small correction for the truncation of its Ewald sum. The runs have no spin. There is no spin–orbit, zero-point or thermal term. No reconstruction was tried, though some real faces and edges have one.", "definitions": "A vicinal face is a regular staircase of terraces and steps, each one layer high. The step's energy is the face's energy less that of its terraces, for each period or length of step, so it includes the steps' interaction at this spacing. The terraces' part is read from a straight line through the energies of relaxed flat slabs of 4 to 11 layers, whose single points have 625 k-points, at as many W atoms for the area projected on the terrace. That fit, and the mean that gives the terrace's work function, weight the thicker slabs more. No edge with partly filled rows or swapped atoms was tried. The dipole is the fall in the work function from the flat terrace's, times the face's area for each period of step and the vacuum's permittivity, and is positive with its positive end outward. Each slab was cut from the bulk crystal with a centre of inversion, so that its two faces are alike, and no atom is held. Lengths are in Å, and atoms are listed from the outermost in. Neighbours are those within 3.13 Å as cut. An atom's move and the mean change in its distances to them are from the slab as cut. Its d centre is the mean energy of its filled d states, relative to the Fermi level.", "known_errors": "This method missed our check against 13 measured step energies, some of which are free energies at high temperature. r²SCAN+rVV10's median error was 17% (PBEsol 11%, LDA 14%, RPBE 41%), within our mark of 20%, but only 61% of clearly different pairs came in the right order, where we asked for 80%. Its eight values on Cu, Ag, Pt and Pb were all within 20%, and two on TiN(100) within 31%. On Nb(110) it was five times the measured value, whose surface probably held oxygen. Its dipoles were 28% under the measured one on Cu(111), and 76% under on Pt(111). In PBEsol tests, steps' energies on Cu(111), Cu(100), Ru(0001), Mo(110) and Ir(111) stayed within ±1.5% in slabs 16 to 24 Å thick. Al's were up to 17% higher at 18 Å than at 24 Å with a denser k-mesh and wider smearing, and their dipoles were up to 3.5 times as large, or of the other sign. From 24 to 36 Å, four of Al's then stayed within ±3%, though their dipoles still moved by 10 to 28%. One on Ir(110) varied by ±9% from 18 to 30 Å, one on Pb(100) by ±10% from 18 to 24 Å, and one on Pb(111) by ±13% from 18 to 36 Å. On wide terraces of Cu and Ag, a k-mesh 1.7 times as dense each way moved them by 1 to 3%. Relaxing in each method moved those on Cu, Ru, Mo and TiN(100) by at most 0.5%. None of 13 steps found a lower structure when shaken in a cell twice as long.", "step_energy_meV_per_period": {"r²SCAN+rVV10": 1056, "PBEsol": 1081, "RPBE": 798, "LDA": 1110}, "step_energy_meV_per_ang": {"r²SCAN+rVV10": 134.6, "PBEsol": 137.8, "RPBE": 100.7, "LDA": 142.0}, "agreement": "The methods agree on its sign, and their range is 31% of their mean.", "changes_in_PBEsol's_energy_per_period_in_numerical_checks": {"a slab about 13 Å thick in place of 18": "+29 meV (3%)", "a k-mesh about 1.25 times as coarse each way": "+0 meV (0%)", "the two flat slabs of the nearest thicknesses in place of the line through all": "-25 meV (2%)"}, "trial_with_spin": "In r²SCAN+rVV10, on the relaxation's k-mesh and begun with 1 μB on each transition-metal atom, the thinner slab kept no moment over 0.05 μB.", "vicinal_face's_surface_energy_J_per_m2": {"r²SCAN+rVV10": 2.855, "PBEsol": 2.707, "RPBE": 2.234, "LDA": 2.77}, "vicinal_face's_work_function_eV": {"r²SCAN+rVV10": 4.33, "PBEsol": 4.37, "RPBE": 4.18, "LDA": 4.55}, "step_dipole_debye_per_period": {"r²SCAN+rVV10": -0.069, "PBEsol": 0.021, "RPBE": -0.014, "LDA": 0.023}, "change_in_PBEsol's_dipole_on_the_thinner_slab": "-0.025 debye (122%)", "in_PBEsol": {"missing_neighbours_per_period_beyond_the_terraces'": 6.0, "fall_in_the_step's_energy_by_relaxation_meV_per_period": 303, "slab": {"face": "(5 4 -3)", "atoms": {"W": 36, "Si": 72}, "thickness_in_the_terrace's_layers": 8.0, "cell_ang": [[7.842, 0.0, 0.0], [1.995, 10.416, 0.0], [0.0, 0.0, 29.2]], "upper_face's_atoms_that_lack_neighbours": ["Si at 9.31 7.21 23.24; 6 neighbours; moved by +0.13 -0.14 +0.04; bonds +0.0%", "Si at 6.48 7.28 23.10; 6 neighbours; moved by -0.09 -0.06 -0.10; bonds -1.0%", "W at 3.97 7.32 23.06; 6 neighbours; moved by +0.02 -0.02 -0.14; bonds -3.6%; d centre -2.27 eV", "Si at 2.62 5.15 22.71; 8 neighbours; moved by -0.02 +0.01 +0.00; bonds -0.5%", "Si at 5.25 5.11 22.67; 8 neighbours; moved by +0.00 -0.03 -0.04; bonds -1.0%", "W at 7.83 5.18 22.58; 8 neighbours; moved by -0.03 +0.05 -0.13; bonds -1.3%; d centre -2.50 eV", "Si at 6.53 2.96 22.24; 8 neighbours; moved by -0.02 +0.03 +0.02; bonds +0.2%", "Si at 1.31 2.89 22.24; 8 neighbours; moved by -0.01 -0.04 +0.02; bonds +0.4%", "W at 3.92 2.98 22.07; 8 neighbours; moved by -0.01 +0.05 -0.14; bonds -1.4%; d centre -2.41 eV", "Si at 2.61 0.77 21.79; 8 neighbours; moved by -0.01 +0.05 +0.06; bonds +0.2%", "Si at 5.24 0.72 21.76; 8 neighbours; moved by +0.01 +0.00 +0.04; bonds +0.3%", "W at 7.84 0.76 21.59; 8 neighbours; moved by -0.01 +0.03 -0.13; bonds -1.7%; d centre -2.42 eV", "Si at 3.29 8.99 21.39; 9 neighbours; moved by -0.01 +0.05 +0.16; bonds +0.8%", "Si at 8.51 8.98 21.37; 9 neighbours; moved by -0.01 +0.04 +0.14; bonds +1.2%", "W at 5.92 8.93 21.21; 9 neighbours; moved by +0.01 -0.01 -0.02; bonds -0.2%; d centre -2.62 eV"]}}, "terrace's_surface_energy_J_per_m2": {"r²SCAN+rVV10": 2.713, "PBEsol": 2.556, "RPBE": 2.132, "LDA": 2.613}, "terrace's_work_function_eV": {"r²SCAN+rVV10": 4.3, "PBEsol": 4.38, "RPBE": 4.17, "LDA": 4.56}, "bulk_lattices_ang": {"r²SCAN+rVV10": {"a": 3.209, "c": 7.799}, "PBEsol": {"a": 3.204, "c": 7.819}, "RPBE": {"a": 3.242, "c": 7.893}, "LDA": {"a": 3.194, "c": 7.792}}, "doubts": ["Some of these results are doubtful; see the notes after them."], "notes_on_the_results": {"doubts": ["The thinner slab moves PBEsol's dipole of 0.021 debye by 0.025, so the dipoles are only rough."]}, "run_times": ["r²SCAN+rVV10 fit of a bulk lattice, in VASP (3 atoms): 1,597 s on 16 vCPUs (AMD EPYC).", "PBEsol fit of a bulk lattice, in VASP (3 atoms): 336 s on 16 vCPUs (AMD EPYC).", "RPBE fit of a bulk lattice, in VASP (3 atoms): 430 s on 16 vCPUs (AMD EPYC).", "LDA fit of a bulk lattice, in VASP (3 atoms): 586 s on 16 vCPUs (Intel Xeon).", "PBEsol relaxation of a slab, in VASP, 3 runs (33 to 108 atoms): 976 to 2,077 s each on 32 vCPUs (AMD EPYC).", "r²SCAN+rVV10 single point of a slab, in VASP, 3 runs (33 to 108 atoms): 1,068 to 8,192 s each on 32 vCPUs (AMD EPYC).", "PBEsol relaxation of a slab, in VASP, 7 runs (12 to 30 atoms): 367 to 2,693 s each on 16 vCPUs (AMD EPYC).", "r²SCAN+rVV10 single point of a slab, in VASP, 7 runs (12 to 30 atoms): 937 to 8,452 s each on 16 vCPUs (AMD EPYC, Intel Xeon).", "PBEsol single point of a slab, in VASP, 4 runs (33 to 108 atoms): 1,789 to 6,070 s each on 32 vCPUs (AMD EPYC).", "PBEsol single point of a slab, in VASP, 7 runs (12 to 30 atoms): 338 to 1,881 s each on 16 vCPUs (AMD EPYC).", "RPBE single point of a slab, in VASP, 2 runs (33 to 108 atoms): 1,084 to 6,925 s each on 32 vCPUs (AMD EPYC, Intel Xeon).", "RPBE single point of a slab, in VASP, 7 runs (12 to 30 atoms): 368 to 2,678 s each on 16 vCPUs (AMD EPYC, Intel Xeon).", "LDA single point of a slab, in VASP, 2 runs (33 to 108 atoms): 1,688 to 7,105 s each on 32 vCPUs (AMD EPYC, Intel Xeon).", "LDA single point of a slab, in VASP, 7 runs (12 to 30 atoms): 410 to 2,634 s each on 16 vCPUs (AMD EPYC)."]}